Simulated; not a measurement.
{"material": "amorphous SiO₂/largely crystalline HfO₂ with an oxide layer of 50% B and 50% Ca", "family": "dipole layers between amorphous silica and largely crystalline hafnia", "design": {"dopant": "Ca", "codopant": "B", "share": 50}, "added_cations_1e14_per_cm2": {"B": 3.63, "Ca": 3.63}, "method": "Learned potentials made this structure. NEP89 quenched the two films, and PET-MAD relaxed them, and then, with every mass set to 25 u, melted the middle of the stack at 5000 K, held it at 3200 K for 4.5 ps, cooled it to 1400 K in 9 ps and then to 100 K, and relaxed it. r²SCAN at 500 eV (PAW, Γ point, dipole correction) then relaxed it for up to 12 steps, towards 0.12 eV/Å. Atoms tagged 0 stayed where the potentials put them, and those tagged 2 moved as one body. The undoped stacks' and crystalline oxides' values were calculated beforehand in the DFT code, with the same PAW files. A threshold shift is the vacuum step of a blank, which is the same stack with a layer of HfO₂, less this stack's.", "check_against_measurements": "This method missed its check: for six elements, differences between mean shifts were 0.32 V off, where 0.25 was allowed and predicting no change gives 0.44. That supports a large change's direction, and not its size. The other quantities are unchecked. No measured shift was compared for B. No measured shift was compared for Ca.", "limits": "There is no silicon channel, gate metal or fixed charge, and the layer was put at the interface by hand. The potentials have no explicit long-range electrostatics. PET-MAD's energies favour large dipoles more than r²SCAN's do, so it probably exaggerates differences between layers. The slab's free faces can set its gap. The melt's height is fixed by an assumed volume for each oxide, which the added thickness mostly repeats.", "note": "This is one small glass. Its step scatters from glass to glass by 0.6 to 1.2 V, depending on the layer, so only the mean of many is a prediction. A state's shares are as the DFT code divides it among the atoms, and another division would give other shares.", "zero_of_the_shifts": "The blank only adds HfO₂ to HfO₂, which should shift nothing, yet its vacuum step lies 0.26 ± 0.05 V from that of the stack with no layer, for an unknown cause. So the zero of these shifts is unsure by about that much, and those from the blank were mostly more negative than the measured ones.", "threshold_shift_of_all_cells_V": {"mean": -0.657, "standard_error": 0.076, "cells": 128, "mean_from_the_stack_with_no_layer": -0.392}, "r2SCAN": {"vacuum_step_hafnia_less_silica_eV": -0.341, "slab_gap_eV": 4.471, "highest_filled_state_shares": {"O": 0.94, "Si": 0.0, "Hf": 0.04, "B": 0.0, "Ca": 0.01}, "lowest_empty_state_shares": {"O": 0.39, "Si": 0.0, "Hf": 0.6, "B": 0.0, "Ca": 0.0}, "threshold_shift_V": -1.488, "largest_force_left_eV_per_angstrom": 0.106, "dopants": {"B": {"effective_coordination_number": 2.98, "oxygen_bond_angstrom": 1.39, "share_of_its_oxygens_on_Si": 0.27, "share_of_its_oxygens_on_Hf": 0.64}, "Ca": {"effective_coordination_number": 4.19, "oxygen_bond_angstrom": 2.32, "share_of_its_oxygens_on_Si": 0.4, "share_of_its_oxygens_on_Hf": 0.73}}, "Si_O_Si_bridges": 43, "oxygens_on_one_Si": 10, "O_O_bonds": 0}, "structure_from_the_learned_potentials": {"cell_angstrom": [10.5, 10.5, 29.0], "elements": "O O Si O O Si O O O O Si Si O Si O O Si Si Si O Si O O O Si Si O O O O Si Si O O O O Si O O O O O Si O Si Si O Si O O O O Si O O O O O O O O Si O Si Si Si O O Si O O O O O Hf O O O O O O Hf Hf Hf Hf O Hf Hf O O O O O O O Hf O Hf O O O O O O Hf O Hf Hf O O Hf O Hf O O O O O Hf Hf Hf O O Hf O O O Hf O O O Hf Hf O O Hf O O O O Hf Hf O O B O B O B Ca O O O Ca O B Ca O O O Ca O", "tags": "100111001101111001110010100101000110100000010100001100010110011111110101211221212111122111112222212112211222112221221111111122221112212212112222111111111111111111", "positions_angstrom": [[8.277, 3.364, 12.446], [4.109, 6.675, 7.62], [1.584, 4.051, 8.143], [8.736, 7.307, 11.592], [6.621, 5.805, 11.62], [1.326, 4.522, 11.364], [2.352, 7.379, 5.867], [8.678, 5.124, 7.76], [3.442, 2.296, 10.046], [6.5, 3.352, 10.516], [1.629, 8.667, 6.587], [7.692, 6.568, 12.605], [0.491, 8.095, 12.716], [1.531, 9.028, 9.741], [6.482, 0.166, 12.368], [1.655, 8.47, 8.214], [7.398, 9.168, 8.676], [1.952, 7.487, 12.251], [7.795, 10.459, 11.476], [6.788, 0.95, 17.657], [3.836, 0.393, 6.445], [2.869, 3.189, 7.675], [1.303, 0.775, 17.388], [0.127, 3.354, 7.979], [7.992, 0.791, 16.521], [7.943, 5.652, 6.396], [7.91, 9.407, 5.576], [10.49, 8.876, 10.262], [6.96, 10.434, 7.756], [2.431, 8.314, 10.914], [5.672, 6.67, 8.04], [6.789, 10.482, 6.135], [5.194, 10.15, 5.895], [2.022, 0.074, 9.692], [4.195, 10.359, 13.533], [5.534, 3.272, 6.801], [9.803, 8.521, 11.698], [0.074, 8.82, 6.099], [6.182, 8.06, 8.736], [6.534, 6.389, 6.708], [7.602, 4.289, 5.524], [2.514, 9.981, 6.193], [3.943, 3.288, 6.446], [4.457, 0.073, 10.745], [9.007, 8.393, 6.302], [4.885, 0.543, 12.276], [3.984, 0.674, 8.05], [2.973, 6.073, 6.614], [8.116, 2.613, 7.427], [3.692, 1.853, 5.691], [9.012, 9.803, 12.318], [1.52, 4.339, 9.77], [9.042, 3.619, 8.275], [3.614, 4.779, 5.792], [7.008, 1.477, 5.491], [8.643, 5.437, 13.401], [8.846, 6.849, 5.749], [2.29, 3.438, 12.106], [10.378, 4.349, 12.074], [8.65, 8.45, 7.9], [5.913, 5.393, 9.008], [3.499, 0.75, 9.599], [8.95, 3.61, 9.872], [7.984, 2.888, 10.924], [3.715, 3.103, 11.415], [5.865, 4.851, 10.538], [1.773, 6.002, 11.712], [4.372, 4.559, 11.079], [7.038, 2.917, 6.261], [7.602, 9.488, 10.212], [1.665, 5.462, 7.365], [4.641, 2.174, 12.37], [0.487, 5.981, 23.503], [8.472, 9.755, 16.351], [2.769, 4.27, 19.451], [8.127, 7.722, 21.494], [5.407, 0.727, 21.689], [9.294, 5.974, 19.785], [8.172, 2.47, 23.448], [3.97, 1.018, 17.72], [0.482, 2.481, 23.508], [2.019, 7.575, 15.629], [2.768, 7.665, 19.351], [8.015, 7.617, 19.164], [0.25, 5.925, 18.19], [0.48, 9.484, 23.509], [6.879, 4.222, 23.076], [5.522, 5.918, 17.965], [2.029, 7.083, 17.586], [4.049, 5.985, 19.819], [0.555, 5.746, 15.892], [3.442, 8.865, 15.831], [8.127, 4.219, 21.49], [8.171, 9.467, 23.454], [5.406, 4.227, 21.686], [1.629, 7.732, 23.08], [0.157, 0.729, 21.692], [2.643, 0.73, 19.179], [2.877, 7.738, 21.493], [4.027, 2.441, 19.859], [9.274, 1.15, 17.624], [8.127, 0.718, 21.496], [5.406, 7.73, 21.688], [9.692, 7.691, 17.876], [5.294, 2.508, 18.196], [0.154, 7.731, 21.693], [4.291, 2.477, 21.975], [6.878, 7.722, 23.079], [9.141, 9.612, 19.538], [9.251, 2.435, 19.842], [1.627, 0.732, 23.083], [8.176, 5.966, 23.449], [9.542, 2.476, 21.977], [6.71, 4.07, 17.638], [5.73, 2.475, 23.503], [2.923, 9.483, 23.453], [6.514, 9.165, 19.33], [1.532, 4.367, 17.9], [7.987, 4.2, 19.325], [10.441, 9.692, 17.667], [0.366, 2.675, 17.69], [1.55, 9.391, 19.089], [0.934, 3.29, 15.812], [7.989, 0.892, 19.425], [2.878, 4.23, 21.49], [2.928, 5.982, 23.444], [2.925, 2.485, 23.452], [9.544, 5.976, 21.977], [1.534, 2.412, 19.378], [2.73, 4.976, 15.525], [4.143, 9.528, 19.813], [9.54, 9.478, 21.98], [6.876, 0.722, 23.08], [6.7, 2.5, 19.685], [5.734, 5.975, 23.5], [4.295, 5.978, 21.971], [6.791, 5.907, 19.574], [0.156, 4.226, 21.692], [1.498, 6.051, 19.794], [7.162, 7.07, 17.365], [1.632, 4.229, 23.078], [4.29, 9.479, 21.978], [5.729, 9.475, 23.506], [2.877, 0.736, 21.496], [4.049, 4.491, 15.748], [9.474, 4.235, 17.894], [9.171, 4.388, 12.664], [4.695, 7.887, 18.322], [5.208, 8.901, 19.106], [8.638, 7.65, 15.685], [2.83, 7.481, 13.591], [0.535, 8.826, 15.922], [5.001, 5.526, 15.9], [6.709, 3.744, 15.287], [7.764, 1.827, 15.368], [1.381, 4.597, 15.794], [4.893, 8.3, 14.226], [7.054, 7.444, 13.772], [4.224, 4.243, 18.08], [4.482, 3.184, 15.684], [3.201, 0.651, 15.623], [8.242, 1.334, 10.792]]}, "structure_after_r2SCAN": {"cell_angstrom": [10.5, 10.5, 29.0], "elements": "O O Si O O Si O O O O Si Si O Si O O Si Si Si O Si O O O Si Si O O O O Si Si O O O O Si O O O O O Si O Si Si O Si O O O O Si O O O O O O O O Si O Si Si Si O O Si O O O O O Hf O O O O O O Hf Hf Hf Hf O Hf Hf O O O O O O O Hf O Hf O O O O O O Hf O Hf Hf O O Hf O Hf O O O O O Hf Hf Hf O O Hf O O O Hf O O O Hf Hf O O Hf O O O O Hf Hf O O B O B O B Ca O O O Ca O B Ca O O O Ca O", "tags": "100111001101111001110010100101000110100000010100001100010110011111110101211221212111122111112222212112211222112221221111111122221112212212112222111111111111111111", "positions_angstrom": [[8.272, 3.421, 12.41], [4.109, 6.675, 7.62], [1.584, 4.051, 8.143], [8.972, 7.261, 11.448], [6.831, 5.753, 11.492], [1.392, 4.449, 11.354], [2.352, 7.379, 5.867], [8.678, 5.124, 7.76], [3.577, 2.327, 10.043], [6.543, 3.277, 10.448], [1.629, 8.667, 6.587], [7.881, 6.567, 12.436], [0.69, 8.124, 12.64], [1.618, 9.073, 9.709], [6.618, 0.199, 12.349], [1.655, 8.47, 8.214], [7.398, 9.168, 8.676], [2.103, 7.441, 12.094], [7.924, 10.446, 11.474], [6.924, 1.15, 17.105], [3.836, 0.393, 6.445], [2.869, 3.189, 7.675], [1.442, 0.928, 16.962], [0.127, 3.354, 7.979], [8.177, 0.97, 16.04], [7.943, 5.652, 6.396], [7.91, 9.407, 5.576], [10.591, 8.992, 10.243], [6.96, 10.434, 7.756], [2.55, 8.237, 10.746], [5.672, 6.67, 8.04], [6.789, 10.482, 6.135], [5.194, 10.15, 5.895], [2.123, 0.108, 9.736], [4.298, 10.213, 13.375], [5.534, 3.272, 6.801], [9.96, 8.528, 11.655], [0.074, 8.82, 6.099], [6.182, 8.06, 8.736], [6.534, 6.389, 6.708], [7.602, 4.289, 5.524], [2.514, 9.981, 6.193], [3.943, 3.288, 6.446], [4.624, 0.078, 10.659], [9.007, 8.393, 6.302], [5.015, 0.494, 12.212], [3.984, 0.674, 8.05], [2.973, 6.073, 6.614], [8.116, 2.613, 7.427], [3.692, 1.853, 5.691], [9.11, 9.74, 12.322], [1.575, 4.278, 9.762], [9.042, 3.619, 8.275], [3.614, 4.779, 5.792], [7.008, 1.477, 5.491], [8.796, 5.461, 13.315], [8.846, 6.849, 5.749], [2.394, 3.416, 12.101], [10.461, 4.176, 12.057], [8.65, 8.45, 7.9], [5.913, 5.393, 9.008], [3.597, 0.78, 9.608], [8.966, 3.634, 9.866], [8.031, 2.86, 10.909], [3.833, 3.09, 11.444], [5.957, 4.804, 10.51], [1.747, 5.964, 11.642], [4.506, 4.555, 11.175], [7.038, 2.917, 6.261], [7.668, 9.498, 10.199], [1.665, 5.462, 7.365], [4.726, 2.113, 12.372], [0.641, 6.162, 23.013], [8.63, 9.927, 15.903], [2.925, 4.443, 18.968], [8.281, 7.903, 21.004], [5.561, 0.908, 21.199], [9.448, 6.141, 19.32], [8.326, 2.652, 22.958], [4.097, 1.189, 17.227], [0.636, 2.662, 23.018], [2.075, 7.674, 15.245], [2.935, 7.846, 18.889], [8.179, 7.809, 18.713], [0.4, 6.076, 17.778], [0.634, 9.665, 23.019], [7.033, 4.403, 22.586], [5.694, 6.116, 17.555], [2.143, 7.206, 17.18], [4.217, 6.172, 19.338], [0.783, 5.863, 15.419], [3.534, 8.881, 15.594], [8.281, 4.401, 21.0], [8.325, 9.648, 22.964], [5.56, 4.408, 21.196], [1.783, 7.913, 22.59], [0.311, 0.91, 21.202], [2.812, 0.923, 18.728], [3.031, 7.919, 21.003], [4.189, 2.626, 19.339], [9.417, 1.308, 17.188], [8.281, 0.9, 21.006], [5.56, 7.911, 21.198], [9.86, 7.85, 17.438], [5.415, 2.705, 17.604], [0.308, 7.913, 21.203], [4.445, 2.658, 21.485], [7.032, 7.903, 22.589], [9.304, 9.786, 19.08], [9.386, 2.605, 19.357], [1.781, 0.913, 22.593], [8.33, 6.147, 22.959], [9.696, 2.657, 21.487], [6.885, 4.312, 17.172], [5.884, 2.656, 23.013], [3.077, 9.664, 22.963], [6.689, 9.409, 18.858], [1.678, 4.529, 17.427], [8.137, 4.364, 18.85], [10.586, 9.869, 17.265], [0.506, 2.827, 17.24], [1.718, 9.56, 18.649], [1.094, 3.409, 15.374], [8.088, 1.066, 18.937], [3.032, 4.411, 21.0], [3.082, 6.163, 22.954], [3.079, 2.666, 22.962], [9.698, 6.157, 21.487], [1.686, 2.596, 18.915], [2.965, 5.024, 15.133], [4.313, 9.74, 19.33], [9.694, 9.66, 21.49], [7.03, 0.903, 22.59], [6.835, 2.677, 19.137], [5.888, 6.156, 23.01], [4.449, 6.16, 21.481], [6.956, 6.103, 19.136], [0.31, 4.408, 21.202], [1.661, 6.207, 19.362], [7.318, 7.289, 16.925], [1.786, 4.41, 22.588], [4.444, 9.66, 21.488], [5.883, 9.656, 23.016], [3.031, 0.917, 21.006], [4.308, 4.674, 15.38], [9.626, 4.403, 17.427], [9.264, 4.353, 12.619], [4.887, 8.079, 17.886], [5.385, 9.119, 18.639], [8.834, 7.838, 15.296], [3.079, 7.439, 13.343], [0.673, 9.015, 15.504], [5.184, 5.794, 15.446], [7.042, 3.963, 14.876], [8.066, 2.018, 14.885], [1.605, 4.695, 15.392], [5.101, 8.143, 14.213], [7.241, 7.516, 13.524], [4.368, 4.469, 17.588], [4.868, 3.401, 15.377], [3.182, 0.542, 15.268], [8.416, 1.327, 10.82]]}, "run_times": ["melt and quench of 2 cells with the learned potential PET-MAD, 64 runs (162 atoms): 2,116 to 6,489 s each on 4 vCPUs (AMD EPYC, Intel Xeon).", "r²SCAN relaxation, 128 runs (162 atoms): 113 to 1,052 s each on 16 vCPUs (AMD EPYC, Intel Xeon).", "HSE06 single point, 4 runs (162 atoms): 430 to 796 s each on 16 vCPUs (AMD EPYC, Intel Xeon)."]}